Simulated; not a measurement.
{"formula": "CaIn2As2", "space_group": "R-3m", "property": "refractive index and optical absorption", "method": {"name": "r²SCAN+rVV10 by independent particles, moved to HSE06's gap, without excitons, local fields, phonons or spin–orbit coupling", "program": "dft", "known_error": "In our tests on 54 crystals with direct gaps over 1.2 eV, it missed the refractive index measured below the gap by 3% on average, while Abbe numbers were about a quarter too high, and absorption near the edge was often only half the measured."}, "notes": ["Coordinates of k are in the reciprocal axes of the conventional cell."], "caution": "Some of these results are doubtful; see the notes after them.", "values": {"refractive_index_at_long_wavelengths": 3.44, "electronic_permittivity": 11.8, "refractive_index_at_589_nm": 4.02, "refractive_index_at_589_nm_by_polarisation": {"across c": 3.92, "along c": 4.22}, "birefringence_at_long_wavelengths": 0.36, "birefringence_at_589_nm": 0.303, "abbe_number": null, "onset_of_direct_absorption_at_1_per_μm_eV": 0.73, "onset_above_band_gap_eV": 0.26, "onset_of_direct_absorption_at_10_per_μm_eV": 2.19, "direct_absorption_at_589_nm_per_μm": 8.0, "efficiency_of_an_ideal_solar_cell_0.5_μm_thick_by_direct_absorption_percent": 11.1}, "structure": {"cell": {"a": 4.161, "c": 26.511}, "sites": [["Ca", "3a", 0, 0, 0], ["In", "6c", 0, 0, 0.4476], ["As", "6c", 0, 0, 0.265]], "relaxed_in": "r²SCAN+rVV10", "starting_structure": "a calculated one from the Alexandria database"}, "ground_state": {"method": "r²SCAN+rVV10", "program": "dft", "energy_above_hull_meV_per_atom": 0, "magnetic_order": "none"}, "notes_on_the_results": {"notes": ["Every transition is moved up by 0.18 eV, which makes the least direct gap 0.47 eV, as in HSE06. That is also its band gap.", "The transition across r²SCAN+rVV10's least direct gap, at the zone-boundary point k = (0, 0, 1.5), is allowed: its Kane energy 2|p|²/m is 3.60 eV, as a mean over polarisations (0.00 across c and 11 along c).", "Some polarisation reaches 1 per μm at 0.49 eV, and at 1.46 eV all of them do, a spread of 0.96 eV. By axis, it is first reached at 1.46 eV across c and 0.49 eV along c.", "Up to 7 eV, the mean ε₂, smoothed, has a peak of 21 at 3.9 eV.", "Light of 589 nm lies above the direct gap, so the index there is the real part of a complex one, which we haven't tested and which can change fast with the wavelength. The mean index rises by 0.4266 from 656 to 486 nm, for an Abbe number of 7.1, which doesn't count, since the crystal absorbs at or near those wavelengths.", "Sunlight (AM1.5G) offers 66.8 mA/cm² above the band gap of 0.47 eV, of which a film 500 nm thick on a mirror, with no reflection at its front, absorbs 56.5. With only the radiative loss of a perfect absorber with that gap, a film's efficiency would be 11.1%.", "The onsets share the error of HSE06's gap. In our tests on 27 semiconductors to which it gave under 1 eV, HSE06 missed the measured gap by 0.2 eV on average.", "The remaining notes are on the crystal's structure and ground state.", "In r²SCAN+rVV10, a gap as narrow as this crystal's is often half the real one, or less."]}, "run_times": {"this_property": ["HSE06 single point with band energies, 2 runs (5 atoms, 121 k-points, bands at 3 k-points): 20 to 21 s each on 16 vCPUs (AMD EPYC).", "r²SCAN+rVV10 single point with independent-particle optics, 2 runs (5 atoms, 338 k-points): 15 s (1 k-point for the optics, 13 empty bands) and 29 min (30 empty bands) on 4 vCPUs (AMD EPYC).", "Together these used 2.2 vCPU-hours."]}}